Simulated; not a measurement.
{"formula": "Eu2Cu6P5", "space_group": "I4/mmm", "property": "electric field gradients and quadrupole couplings", "method": {"name": "r²SCAN", "program": "dft", "known_error": "In our tests on 74 crystals, none a known magnet or with a U, 83 quadrupole couplings lay typically 10% from the measured ones, but small ones can be far off, and in four salts with nearly degenerate d orbitals Fe's Mössbauer splittings were mostly 1.6 to 3 times too large."}, "notes": ["The gradients are for atoms at rest. Vzz is the tensor's principal value of largest size. A coupling is the size of eQVzz/h, for the isotope's tabulated quadrupole moment Q (Stone, IAEA, INDC(NDS)-0833, 2021). A site's number counts its element's sites in the structure's order.", "Spin–orbit coupling is left out, which can move the gradients at and beside Eu. In our tests it moved some heavy elements' by next to nothing, and Bi's in Bi₂Se₃ by over half.", "We haven't compared a gradient at Eu with measurement, so the known error doesn't cover it.", "The gradients are those of the magnetic state, whose order, uneven filling of the orbitals or slight distortion can give a site a gradient or an asymmetry that the structure's symmetry forbids. Where it makes a site's atoms differ, the largest is given. An NQR line leaves out the hyperfine field of that order, which would split it.", "The remaining notes are on the crystal's structure and ground state.", "r²SCAN puts Eu's filled 4f levels too high, which narrows the gap of a compound of divalent Eu or closes it, and its volume can be 5% too small. It also binds trivalent Eu too weakly, by about 0.6 eV for each Eu atom beyond its usual error, in our test against measurement.", "r²SCAN can choose the wrong magnetic order in a metal."], "caution": "Some of these results are doubtful; see the notes after them.", "values": {"sites": {"Eu": {"Vzz_1e21_V_per_m2": 0.48, "asymmetry": 0.0, "isotope": "151Eu", "quadrupole_coupling_size_MHz": 10.4, "highest_NQR_line_MHz": 3.13}, "Cu1": {"Vzz_1e21_V_per_m2": -0.65, "asymmetry": 0.0, "Vzz_axis": "along c", "isotope": "63Cu", "quadrupole_coupling_size_MHz": 3.45, "highest_NQR_line_MHz": 1.73}, "Cu2": {"Vzz_1e21_V_per_m2": 1.37, "asymmetry": 0.45, "Vzz_axis": "at right angles to c", "isotope": "63Cu", "quadrupole_coupling_size_MHz": 7.3, "highest_NQR_line_MHz": 3.77}, "P1": {"Vzz_1e21_V_per_m2": 0.59, "asymmetry": 0.0}, "P2": {"Vzz_1e21_V_per_m2": 8.47, "asymmetry": 0.0}, "P3": {"Vzz_1e21_V_per_m2": 9.1, "asymmetry": 0.0}}}, "structure": {"cell": {"a": 4.02, "c": 24.631}, "sites": [["Eu", "4e", 0, 0, 0.1487], ["Cu", "4d", 0, 0.5, 0.25], ["Cu", "8g", 0, 0.5, 0.0523], ["P", "2a", 0, 0, 0], ["P", "4e", 0, 0, 0.302], ["P", "4e", 0, 0, 0.3953]], "relaxed_in": "r²SCAN", "starting_structure": "a measured one from the Crystallography Open Database"}, "ground_state": {"method": "r²SCAN", "program": "dft", "energy_above_hull_meV_per_atom": 0, "magnetic_order": "ferromagnetic", "kind_of_order_is_decided_in_this_method": false}, "notes_on_the_results": {"notes": ["By Löwdin's projections, Cu1's d orbitals hold 9.72 electrons, and dxy + dx²−y² − (dxz + dyz)/2 − dz² is +0.01, with z along the axis of Vzz; Cu2's d orbitals hold 9.74 electrons, and dxy + dx²−y² − (dxz + dyz)/2 − dz² is −0.01, with z along the axis of Vzz. These counts move charge from anions to cations, so they compare only between sites with like neighbours, and to about 0.03 electron. A positive imbalance makes Vzz more positive, but uneven p orbitals, which aren't counted, often outweigh it.", "At Eu, P1, P2 and P3, a coarser mesh of k-points may change the gradient by up to a quarter, or by 0.04 × 10²¹ V/m² where it is small.", "The remaining notes are on the crystal's structure and ground state.", "The magnetic order is undecided, since the lowest states are too close to rank with confidence."]}, "run_times": {"this_property": ["r²SCAN single point with electric field gradients, 2 runs (13 atoms, spin-polarised): 44 s (576 k-points) and 60 s (1,024 k-points) on 16 vCPUs (AMD EPYC).", "r²SCAN single point (13 atoms, 576 k-points, spin-polarised): 44 s on 16 vCPUs (AMD EPYC).", "Together these used 39 vCPU-minutes."]}}